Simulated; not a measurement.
{"formula": "Zr6MoTe2", "space_group": "P-62m", "property": "magnetic ground state among collinear orders", "method": {"name": "r²SCAN", "program": "dft", "known_error": "On metals with no moment on V to Ni or in an f shell in our tests, it told rightly whether a magnet has a net moment or is an antiferromagnet in 4 of 7, gave moments to 7 of 18 that have no magnetic order, and made weak magnets' moments several times too large. Its competing phases and elements may have used any of our builds. Put on one zero, their energies agreed within 0.13 meV per atom in nine of ten, but about one magnetic run in fifty ended in another state."}, "notes": ["The moments are spins alone, and a site's is that within a sphere whose radius is about 0.4 of its atom's shortest bond.", "A label such as Zr1 counts that element's sites, in the structure's order.", "The values with spin–orbit coupling rest on a further run, with no atom moved and the spins started along c. All the others leave it out.", "The polarisation is averaged over about 0.1 eV."], "caution": "Some of these results are doubtful; see the notes after them.", "structure": {"cell": {"a": 7.899, "c": 3.664}, "sites": [["Zr", "3f", 0.4052, 0, 0], ["Zr", "3g", 0.7496, 0, 0.5], ["Mo", "1a", 0, 0, 0], ["Te", "2d", "1/3", "2/3", 0.5]], "relaxed_in": "r²SCAN", "starting_structure": "a calculated one from the Open Quantum Materials Database"}, "values": {"magnetic_order": "ferromagnetic", "kind_of_order_is_decided_in_this_method": false, "net_moment_μB_per_formula_unit": 1.19, "magnetisation_T": 0.07, "site_moments_μB": {"Zr1": 0.05, "Zr2": 0.12, "Mo": 0.21}, "spin_polarisation_at_fermi_level_percent": 44, "with_spin_orbit": {"sizes_of_spin_moments_μB": {"Mo": 0.23}, "net_spin_moment_μB_per_formula_unit": 1.07}, "without_it_on_the_same_k_points": {"sizes_of_spin_moments_μB": {"Mo": 0.23}, "net_spin_moment_μB_per_formula_unit": 1.08}, "list_of_orders": [{"order": "parallel spins", "energy_meV_per_magnetic_atom": 0}, {"order": "spins opposed in 2/3 of the Mo–Mo pairs at 7.90 Å", "energy_meV_per_magnetic_atom": 1.9}, {"order": "no moments", "energy_meV_per_magnetic_atom": 4.0}]}, "ground_state": {"method": "r²SCAN", "program": "dft", "energy_above_hull_meV_per_atom": 41}, "notes_on_the_results": {"notes": ["By their coarse meshes of k-points, the list's energies can be several meV off.", "The magnetic order is undecided, since the lowest states are too close to rank with confidence. One of them has opposed spins and no net moment, and the values are for another. DFT often gives a metal weak moments that the real one lacks, so this one's may not be real.", "This is the lowest state found from six collinear starts. The list's distances and energies, per magnetic atom, are from rougher runs with fewer k-points, on the structure relaxed from parallel spins. With the full k-points, and relaxed only where that promised a gain, the best other state lies 3.8 meV per magnetic atom higher. The atoms that count as magnetic here are half of the Zr and all of the Mo."]}}